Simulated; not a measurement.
{"formula": "Ba2GdCl7", "space_group": "P2_1/c", "property": "surface energy and band edges", "of": {"face": "(0 1 0)", "termination": "Cl, with Ba at 0.29 Å beneath it as cut"}, "method": {"name": "r²SCAN+rVV10 on a slab, with HSE06 for the band edges that are marked so", "program": "dft", "known_error": "Magnets with a gap are untested, and on ten faces of other crystals ionisation energies were on average 0.8 eV too low in r²SCAN and 0.4 eV off in HSE06, and up to 1.7 and 1.1 too low."}, "notes": ["The slab was started in the crystal's magnetic order, and no other was tried at the face.", "The band edges are the crystal's own, and leave out the face's states in the gap.", "The moments are sizes, for each element's outermost atoms, however deep those lie. Each is within a sphere whose radius is about 0.4 of its atom's shortest bond, so a change in that bond at the face changes the value by that alone.", "The cut breaks 8.4 Ba–Cl (3.08 to 3.30 Å) and 2.8 Gd–Cl (2.69 Å) bonds per nm², for the two new faces together.", "The slab's atoms weren't shaken in DFT, so any distortion that orders the orbitals at the face may have been missed. In our tests with a U on six faces whose ions have a choice of orbitals, shaking lowered two surface energies, by 12 and 23%.", "The slab is bare and stoichiometric. A learned potential (PET-OMat, with Tb for Gd) chose its cut and starting positions, from which r²SCAN+rVV10 relaxed it, with its middle held. A reconstruction may have been missed.", "The remaining notes are on the crystal's structure and ground state.", "The gap of a halide in r²SCAN+rVV10 is typically 25 to 35% too narrow, by our tests.", "r²SCAN+rVV10 can choose the wrong magnetic order, or give one to a crystal that really has none."], "caution": "The crystal's structure or ground state is in some doubt; see the notes after the results.", "structure": {"cell": {"a": 6.763, "b": 15.57, "c": 10.53, "beta": 90.66}, "sites": [["Ba", "4e", 0.2361, 0.0616, 0.3248], ["Ba", "4e", 0.2369, 0.7209, 0.4486], ["Gd", "4e", 0.2825, 0.1266, 0.7839], ["Cl", "4e", 0.0087, 0.242, 0.305], ["Cl", "4e", 0.0104, 0.1044, 0.5843], ["Cl", "4e", 0.2077, 0.5433, 0.2873], ["Cl", "4e", 0.2171, 0.143, 0.0361], ["Cl", "4e", 0.3582, 0.57, 0.6221], ["Cl", "4e", 0.4954, 0.6036, 0.9297], ["Cl", "4e", 0.4963, 0.727, 0.2014]], "relaxed_in": "r²SCAN+rVV10", "starting_structure": "a measured one from the Crystallography Open Database", "slab": {"atoms": 80, "thickness_A": 31.1, "surface_cell": {"a": 6.76, "b": 10.53, "gamma": 90.7}}}, "values": {"surface_energy_J_per_m2": 0.48, "ionisation_energy_eV": 7.14, "electron_affinity_eV": 3.28, "ionisation_energy_hse06_eV": 7.7, "electron_affinity_hse06_eV": 1.7, "gap_at_face_eV": 3.51, "filled_surface_states_above_valence_top_eV": 0.35, "tensile_surface_stress_averaged_over_directions_N_per_m": 0.4, "outer_atoms_move_out_from_slab_middle_A": {"Cl": -0.03}, "moment_within_spheres_of_topmost_atoms_μB": {"Gd": 6.95}, "their_moment_within_spheres_in_the_crystal_μB": {"Gd": 6.96}}, "ground_state": {"method": "r²SCAN+rVV10", "program": "dft", "energy_above_hull_meV_per_atom": 0, "magnetic_order": "ferromagnetic", "kind_of_order_is_decided_in_this_method": false}, "notes_on_the_results": {"notes": ["Another cut of this face gives 0.49 J/m², as the mean of its two sides.", "The remaining notes are on the crystal's structure and ground state.", "Learned potentials relaxed some other structures of this formula and put them higher, and DFT didn't calculate them, so one may still be lower.", "The magnetic order is undecided, since the lowest states are too close to rank with confidence."]}, "run_times": {"this_property": ["The learned potential PET-OMat, first guess at the structure, which DFT may not use (40 atoms): 14 s on 4 vCPUs (AMD EPYC).", "The learned potential PET-OMat, screening and relaxations of candidate slabs, 4 runs: from 84 s (at most 96 atoms, 1 face) to 6.8 min (at most 96 atoms, 10 faces) on 16 vCPUs (AMD EPYC), summing to 17 min.", "r²SCAN+rVV10 relaxation in a fixed cell, 7 runs (spin-polarised, cell with vacuum): from 45 s (40 atoms, 6 k-points, 9 steps) to 7.2 min (120 atoms, 2 k-points, 8 steps) on 16 vCPUs, summing to 24 min.", "r²SCAN+rVV10 relaxation in a fixed cell (200 atoms, 2 k-points, spin-polarised, cell with vacuum, 7 steps): 7.9 min on 32 vCPUs (Intel Xeon).", "r²SCAN+rVV10 single point, 15 runs (spin-polarised): from 14 s (40 atoms, 12 k-points) to 4.2 min (80 atoms, 6 k-points, cell with vacuum) on 16 vCPUs, summing to 17 min.", "r²SCAN+rVV10 single point (200 atoms, 4 k-points, spin-polarised, cell with vacuum): 7.4 min on 32 vCPUs (Intel Xeon).", "r²SCAN+rVV10 single point with band energies (200 atoms, 4 k-points, bands at 12 k-points, spin-polarised, cell with vacuum): 39 min on 32 vCPUs (Intel Xeon).", "r²SCAN+rVV10 single point with band energies, 5 runs (6 k-points, spin-polarised): from 18 s (40 atoms, bands at 1 k-point) to 6.6 min (80 atoms, bands at 17 k-points, cell with vacuum) on 16 vCPUs, summing to 14 min.", "HSE06 single point (40 atoms, 6 k-points, spin-polarised): 48 s on 32 vCPUs (Intel Xeon).", "HSE06 single point, 4 runs (spin-polarised, cell with vacuum): from 83 s (40 atoms, 4 k-points) to 16 min (120 atoms, 1 k-point) on 16 vCPUs, summing to 23 min.", "Together these used 55 vCPU-hours.", "These runs were for 4 cuts of its faces together."]}}